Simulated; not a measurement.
{"formula": "BaMgRu2O8", "space_group": "P-3", "property": "magnetic ordering temperature, exchange couplings and magnons", "method": {"name": "r²SCAN fit to collinear orders' energies, with a classical Monte Carlo", "program": "The DFT code and UppASD 6.0.2", "known_error": "On insulators in our tests, it came within a quarter of the measured ordering temperature for 8 of 17, and was mostly too high."}, "notes": ["The couplings are from the energies of collinear orders, with the relaxed crystal held. 14 runs were made, in cells of up to 24 atoms. The k-meshes have 30 to 48 points.", "The magnons are from linear spin-wave theory without anisotropy.", "The Curie–Weiss temperature is much rougher than an ordering temperature, and can have the wrong sign where couplings compete.", "A coupling's neighbours are the number of such pairs that an atom of its first site has, on average.", "With the same couplings, quantum spins S would have mean-field and Curie–Weiss temperatures (S + 1)/S times as large as these classical ones.", "The remaining notes are on the crystal's structure and ground state.", "r²SCAN can choose the wrong magnetic order, or give one to a crystal that really has none."], "caution": "The crystal's structure or ground state is in some doubt; see the notes after the results.", "values": {"neel_temperature_K": 22, "mean_field_temperature_K": 27, "curie_weiss_temperature_K": -4.3, "model_keeps_the_order": true, "magnon_bandwidth_meV": 8.0, "fastest_magnon_speed_km_per_s": 2.8, "slowest_magnon_speed_km_per_s": 2.0, "mean_spins_with_what_they_induce_μB": {"Ru": 2.0}, "chief_couplings": [{"pair": "Ru–Ru", "distance_Å": 4.61, "neighbours": 3, "spins": "parallel", "J_meV": 0.28}, {"pair": "Ru–Ru", "distance_Å": 5.06, "neighbours": 3, "spins": "opposed", "J_meV": -0.58}, {"pair": "Ru–Ru", "distance_Å": 5.39, "neighbours": 6, "spins": "parallel", "J_meV": 0.34}, {"pair": "Ru–Ru", "distance_Å": 7.39, "neighbours": 3, "spins": "opposed", "J_meV": -0.74}, {"pair": "Ru–Ru", "distance_Å": 9.15, "neighbours": 6, "spins": "opposed", "J_meV": -0.01}]}, "structure": {"cell": {"a": 5.39, "c": 7.398}, "sites": [["Ba", "1a", 0, 0, 0], ["Mg", "1b", 0, 0, 0.5], ["Ru", "2d", "1/3", "2/3", 0.2697], ["O", "2d", "1/3", "2/3", 0.0304], ["O", "6g", 0.0546, 0.3182, 0.3242]], "relaxed_in": "r²SCAN", "starting_structure": "a calculated one from the Alexandria database"}, "ground_state": {"method": "r²SCAN", "program": "dft", "energy_above_hull_meV_per_atom": 95, "magnetic_order": "antiferromagnetic"}, "notes_on_the_results": {"notes": ["They are fitted to E = −Σ J e·e over pairs of unit vectors, so a positive J favours parallel spins. There are 7 couplings, out to 9.2 Å, which take in those of longer bonds. Of the couplings, 2 are too small to tell from none, and taken as none. The fit has no separate term for 5 bonds within that reach, the shortest at 8.91 Å, so their couplings are either missing or taken in by others. The fit misses the energies by 0.01 meV per spin, where those energies span 4.8 meV per spin.", "All of one atom's couplings add up to: Ru +6.93 meV. In such a sum each counts as positive where it favours this order. In the model, parallel spins lie 4.0 meV per spin above this order, with the structure held.", "In the model this order is stable against every small turn, so no spiral, canting or other order lies lower.", "The remaining notes are on the crystal's structure and ground state.", "Without a U, the gap in r²SCAN of a compound with moments on an open d shell can be several times too narrow.", "The ground state leaves out spin–orbit coupling, which is strong on Ru, and can change or remove the moments, and with them the order and any gap."]}, "run_times": {"this_property": ["r²SCAN single point, 6 runs (spin-polarised): from 9 s (12 atoms, 48 k-points) to 36 s (24 atoms, 36 k-points) on 4 vCPUs (AMD EPYC), summing to 1.9 min.", "r²SCAN single point, 8 runs (24 atoms, spin-polarised): from 9 s to 19 s (both of those: 30 k-points) on 16 vCPUs (AMD EPYC), summing to 1.7 min.", "UppASD, classical Heisenberg Monte Carlo temperature scan with the model's ground state and spin waves (4 spins and 42 couplings per cell, supercells of some thousands of spins): 33 s on 16 vCPUs (AMD EPYC).", "Together these used 43 vCPU-minutes."]}}